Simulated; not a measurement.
{"formula": "SrAgSF", "space_group": "P4/nmm", "property": "point defect", "of": {"defect": "Ag vacancy"}, "method": {"name": "DD-RSH-CAM supercell at one k-point, with the atoms held where r²SCAN left them after a search in PBEsol, and corrected for its size", "program": "VASP 6.6.1, with our DFT code for the band gap and the permittivities, and pydefect 0.10.1 for the correction", "known_error": "This sort of defect wasn't checked systematically, but donors' levels deeper than 0.1 eV were 0.4 eV from measured ones on average, and anion vacancies' 0.2 eV."}, "notes": ["Charges from +1 to −1 were calculated, in a supercell of 64 atoms whose images lie 11.5 Å apart. There, at one mean-value k-point, away from Γ, VASP relaxed eight defect structures with PBEsol, and then, with r²SCAN, the best at each charge that the defect held. A relaxation stops, often at its first step in the second functional, once it is predicted to gain under 4 meV more in the first or 8 meV in the second, and that gain is counted. One that runs out of steps may have up to 50 meV left. The size correction (after Kumagai and Oba) uses a static permittivity of 11 to 26 by axis.", "Only the nearest neighbours are listed, so longer bonds may be left out.", "A shallow level's depth isn't the hybrid's own, since the model takes its mass and permittivity from the study in r²SCAN. In our tests on seven alkali halides, DD-RSH-CAM's gap was within 0.45 eV of the measured one in five, and 0.8 and 1.3 eV too wide in the two fluorides. So this gap may be too wide, and levels may lie nearer one edge or both than is given.", "The remaining notes are on the crystal's structure and ground state.", "r²SCAN puts Cu's and Ag's filled d levels too high, so such a compound's gap is typically 0.6 to 1.1 eV too narrow, and can close."], "caution": "Some of these results are doubtful; see the notes after them.", "values": {"host_band_gap_eV": 3.12, "stable_charges": [0, -1], "transition_levels": [{"charges": "0/-1", "above_valence_band_eV": 0.05, "below_conduction_band_eV": 3.07, "kind": "shallow acceptor"}]}, "structure": {"origin_choice": 2, "cell": {"a": 4.066, "c": 9.117}, "sites": [["Ag", "2a", 0.75, 0.25, 0], ["Sr", "2c", 0.25, 0.25, 0.345], ["S", "2c", 0.25, 0.25, 0.8067], ["F", "2b", 0.75, 0.25, 0.5]], "relaxed_in": "r²SCAN", "starting_structure": "a calculated one from the Materials Project"}, "ground_state": {"method": "r²SCAN", "program": "our DFT code", "energy_above_hull_meV_per_atom": 0, "magnetic_order": "none"}, "notes_on_the_results": {"notes": ["The perfect crystal gains by a distortion that a defect or a carrier set off in another calculation, so it is probably unstable at 0 K, and these numbers are for the undistorted form.", "VASP then ran DD-RSH-CAM on two of the defect's structures and on the perfect cell, with the atoms held. Those are the states that were stable in r²SCAN or might become so, and the hybrid hasn't tested any other charge. The valence-band top is the perfect cell's highest level, moved by r²SCAN's step from its k-point to the true top, and the gap of 3.1 eV is DD-RSH-CAM's by our DFT code. DD-RSH-CAM's share of exact exchange falls from 100% at short range to 21% at long range, which is the inverse of the crystal's electronic permittivity, and is half way between at 0.4 Å.", "As the Fermi level rises through the gap, the defect's charge goes from 0 to −1. (0/−1) is shallow: no deeper state of its hole was found, and a hydrogen-like model with a calculated band mass of 1.4 free-electron masses binds it by roughly 0.049 eV. No positive state was found to be stable in the gap.", "Counting from the valence-band top, the study from r²SCAN's energies, in HSE06's gap of 2.3 eV, has (0/−1) shallow, about 0.049 eV from the valence-band top by a hydrogen-like model.", "At a charge of −1, one Ag atom nearby moves 1.4 Å, to lie between two empty sites, and then has 2 S at 2.37 Å.", "In DD-RSH-CAM some of the charge is in a band at a charge of 0, so that state is left out.", "These further numbers aren't settled. A state at a charge of 0 isn't counted, since some of the charge is in a band. If it is counted, then by DD-RSH-CAM's own states, at 0 and −1, (0/−1) lies 0.50 eV above the valence-band top. The energy of so spread a hole depends on the cell. At its one k-point, the perfect crystal's highest filled level lies 0.05 eV below the valence-band top, and the hole gains up to 0.36 eV by exchange with itself.", "Another form of this crystal is 3 meV per atom lower, so this one may be unstable to a distortion that this supercell can't hold."]}, "run_times": {"this_property": ["Our DFT code, r²SCAN DFPT permittivity and Born charges with their ground state (8 atoms, 100 k-points, further k-points of its own for the field's response): 54 s on 4 vCPUs (AMD EPYC).", "Our DFT code, RPA@r²SCAN dielectric matrix at one q-point with its ground state (8 atoms, 4 k-points, 629 empty bands, 150 eV screening cutoff): 10 s on 16 vCPUs (AMD EPYC).", "Our DFT code, DD-RSH-CAM single point (8 atoms, 64 k-points): 22 s on 16 vCPUs (AMD EPYC).", "Our DFT code, r²SCAN single point (8 atoms, 64 k-points): 5 s on 4 vCPUs (AMD EPYC).", "Our DFT code, HSE06 single point (8 atoms, 64 k-points): 16 s on 16 vCPUs (AMD EPYC).", "Our DFT code, r²SCAN single point with band energies (8 atoms, 128 k-points, bands at 4 k-points): 7 s on 4 vCPUs (AMD EPYC).", "Our DFT code, r²SCAN DFPT Γ-point phonons, permittivity and Born charges with their ground state (8 atoms, 100 k-points, further k-points of its own for the field's response): 27 s on 16 vCPUs (AMD EPYC).", "Our DFT code, r²SCAN DFPT Γ-point phonons with their ground state (8 atoms, 384 k-points): 41 s on 16 vCPUs (AMD EPYC).", "pydefect, finite-size charge corrections, 8 runs: 2 to 3 s each on 4 vCPUs (AMD EPYC), summing to 20 s.", "Its runs, timed or not, include those on the perfect crystal, and the semilocal search for the defect's structures."]}}